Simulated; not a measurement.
{"formula": "Ba4Cu3SnO9", "space_group": "Pm-3n", "property": "a calculation that gave no result", "of": {"calculation": "magnetocrystalline anisotropy", "settings": {"functional": "r2SCAN", "self-consistent": false}}, "method": {"name": "magnetocrystalline anisotropy, for the crystal as relaxed in r²SCAN+U (U = 3 eV on Cu)", "program": "dft"}, "notes": ["The remaining notes are on the crystal's structure and ground state.", "In our tests on ten oxides and oxychlorides of divalent Cu, the gap in r²SCAN with a U missed measured ones by 0.4 eV on average, and was from 1.0 too narrow to 0.4 too wide.", "r²SCAN+U can choose the wrong magnetic order, or give one to a crystal that really has none."], "structure": {"cell": {"a": 7.987}, "sites": [["Ba", "8e", 0.25, 0.25, 0.25], ["Cu", "6b", 0, 0.5, 0.5], ["Sn", "2a", 0, 0, 0], ["O", "6c", 0.25, 0, 0.5], ["O", "12f", 0.2591, 0, 0]], "relaxed_in": "r²SCAN+U (U = 3 eV on Cu)", "starting_structure": "a calculated one from the Materials Project"}, "ground_state": {"method": "r²SCAN+U", "program": "dft", "energy_above_hull_meV_per_atom": 35, "magnetic_order": "antiferromagnetic"}, "notes_on_the_results": {"notes": ["The anisotropy is not settled, since the spins' response to spin–orbit coupling could not be solved in second variation. Self-consistent runs, which don't need that response, weren't made."]}, "run_times": {"this_calculation": ["r²SCAN single point with force-theorem magnetic anisotropy, stopped by an error (34 atoms, 36 k-points, spin-polarised): 72 s on 16 vCPUs (AMD EPYC).", "r²SCAN single point (34 atoms, 36 k-points, spin-polarised): 40 s on 16 vCPUs (AMD EPYC).", "pymatgen, Ewald sums of magnetic dipoles: 1 s on 4 vCPUs (AMD EPYC).", "Together these used 30 vCPU-minutes."]}}